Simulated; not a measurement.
{"formula": "C24H35I2NO5", "space_group": "P1", "property": "refractive index and optical absorption", "method": {"name": "r²SCAN+rVV10 by independent particles, moved to HSE06's gap, without excitons, local fields, phonons or spin–orbit coupling", "program": "dft", "known_error": "In our tests on three crystals of molecules or rare-gas atoms the refractive index was 6 to 9% too high, partly because their relaxed cells are denser than the measured ones."}, "notes": ["Local fields, which are strong in a molecule or a molecular ion, would lower the index most along its bonds, and can halve the birefringence, though they hardly changed a carbonate's. If p, d or f levels of I form a band edge, spin–orbit coupling mixes them, which can brighten a weak or forbidden transition, though not one that parity forbids, and can shrink the spread between polarisations.", "The onsets rest on HSE06's gap, which is too narrow in such crystals, and leave out excitons, which lower a real edge and so take back much of that error, or reverse it. In our two tests, that gap lay 0.3 and 0.4 eV above the measured edge of absorption.", "Coordinates of k are in the reciprocal axes of the conventional cell.", "The remaining notes are on the crystal's structure and ground state.", "In a crystal of molecules, the gap in r²SCAN+rVV10 was typically 35 to 45% narrower than by G₀W₀ in our tests.", "With spin–orbit coupling a gap in r²SCAN+rVV10 is usually too narrow, so it needn't be nearer the real one than the gap without."], "caution": "Some of these results are doubtful; see the notes after them.", "structure": {"cell": {"a": 8.249, "b": 8.7, "c": 9.551, "alpha": 97.54, "beta": 101.22, "gamma": 95.69}, "sites": [["C", "1a", 0, 0, 0], ["C", "1a", 0.0017, 0.9401, 0.1429], ["C", "1a", 0.0762, 0.7521, 0.2994], ["C", "1a", 0.1519, 0.865, 0.2133], ["C", "1a", 0.1921, 0.117, 0.5263], ["C", "1a", 0.2298, 0.9615, 0.4585], ["C", "1a", 0.264, 0.5198, 0.9252], ["C", "1a", 0.3264, 0.6145, 0.8367], ["C", "1a", 0.3404, 0.536, 0.0707], ["C", "1a", 0.3735, 0.9003, 0.5495], ["C", "1a", 0.4656, 0.7245, 0.8936], ["C", "1a", 0.4779, 0.6474, 0.1277], ["C", "1a", 0.5432, 0.7417, 0.039], ["C", "1a", 0.6044, 0.5471, 0.5749], ["C", "1a", 0.6455, 0.2752, 0.4837], ["C", "1a", 0.673, 0.9667, 0.236], ["C", "1a", 0.6875, 0.8689, 0.0966], ["C", "1a", 0.7248, 0.4441, 0.5219], ["C", "1a", 0.8461, 0.4413, 0.3063], ["C", "1a", 0.8505, 0.5257, 0.1748], ["C", "1a", 0.876, 0.7296, 0.9592], ["C", "1a", 0.8895, 0.465, 0.6303], ["C", "1a", 0.8944, 0.7013, 0.225], ["C", "1a", 0.912, 0.8654, 0.8801], ["H", "1a", 0.0928, 0.1592, 0.4541], ["H", "1a", 0.1454, 0.6525, 0.3157], ["H", "1a", 0.1552, 0.1046, 0.6283], ["H", "1a", 0.157, 0.4322, 0.8817], ["H", "1a", 0.2161, 0.8105, 0.134], ["H", "1a", 0.2673, 0.6031, 0.7233], ["H", "1a", 0.3036, 0.2024, 0.5495], ["H", "1a", 0.2907, 0.4618, 0.1391], ["H", "1a", 0.3491, 0.8957, 0.6571], ["H", "1a", 0.3885, 0.7837, 0.4997], ["H", "1a", 0.4889, 0.978, 0.5605], ["H", "1a", 0.5133, 0.8007, 0.8256], ["H", "1a", 0.4877, 0.5328, 0.4947], ["H", "1a", 0.5341, 0.66, 0.2418], ["H", "1a", 0.5421, 0.2598, 0.3902], ["H", "1a", 0.55, 0.0057, 0.2172], ["H", "1a", 0.5768, 0.5124, 0.6744], ["H", "1a", 0.5981, 0.2439, 0.5766], ["H", "1a", 0.6574, 0.6702, 0.5958], ["H", "1a", 0.6809, 0.9029, 0.3276], ["H", "1a", 0.689, 0.9471, 0.0161], ["H", "1a", 0.7358, 0.1974, 0.4621], ["H", "1a", 0.7233, 0.5006, 0.1087], ["H", "1a", 0.7642, 0.0708, 0.265], ["H", "1a", 0.7644, 0.6484, 0.9094], ["H", "1a", 0.799, 0.9018, 0.8201], ["H", "1a", 0.8189, 0.7351, 0.3022], ["H", "1a", 0.8654, 0.4296, 0.7308], ["H", "1a", 0.9011, 0.3769, 0.0291], ["H", "1a", 0.9321, 0.1009, 0.9952], ["H", "1a", 0.945, 0.5873, 0.6516], ["H", "1a", 0.977, 0.3924, 0.5918], ["H", "1a", 0.9811, 0.6632, 0.9771], ["H", "1a", 0.9766, 0.0291, 0.2242], ["H", "1a", 0.9891, 0.8327, 0.8032], ["O", "1a", 0.0818, 0.8517, 0.4314], ["O", "1a", 0.2673, 0.972, 0.3175], ["O", "1a", 0.7525, 0.5075, 0.3896], ["O", "1a", 0.9163, 0.3279, 0.3246], ["O", "1a", 0.9645, 0.4661, 0.0981], ["N", "1a", 0.8586, 0.805, 0.1073], ["I", "1a", 0.246, 0.092, 0.9732], ["I", "1a", 0.6296, 0.2253, 0.8856]], "relaxed_in": "r²SCAN+rVV10", "starting_structure": "a measured one from the Crystallography Open Database"}, "values": {"refractive_index_at_long_wavelengths": 1.68, "electronic_permittivity": 2.83, "refractive_index_at_589_nm": 1.71, "refractive_index_at_589_nm_by_polarisation": {"at 30° from b": 1.63, "at 23° from c": 1.69, "at 35° from a": 1.81}, "birefringence_at_long_wavelengths": 0.144, "birefringence_at_589_nm": 0.171, "abbe_number": 29, "onset_of_direct_absorption_at_1_per_μm_eV": 4.45, "onset_above_band_gap_eV": 0.01, "onset_of_direct_absorption_at_10_per_μm_eV": 4.48, "direct_absorption_at_589_nm_per_μm": 0, "efficiency_of_an_ideal_solar_cell_0.5_μm_thick_by_direct_absorption_percent": 0.0}, "ground_state": {"method": "r²SCAN+rVV10", "program": "dft", "energy_above_hull_meV_per_atom": 167, "magnetic_order": "none"}, "notes_on_the_results": {"notes": ["Every transition is moved up by 0.75 eV, which makes the least direct gap 4.45 eV, as in HSE06. That is also its band gap, to within 0.02 eV.", "The transition across r²SCAN+rVV10's least direct gap, at the zone-boundary point k = (0, 0.5, 0), is weak: its Kane energy 2|p|²/m is 0.18 eV, as a mean over polarisations. The first transition at that point whose mean Kane energy is 1 eV or more lies 1.59 eV higher. But absorption is strong just above that gap, so the transition across the least direct gap doesn't describe the edge.", "Some polarisation reaches 1 per μm at 4.45 eV, and at 4.72 eV all of them do, a spread of 0.27 eV. The first polarisation lies at 22° from a and the last at 28° from c, 86° apart.", "Up to 11 eV, the mean ε₂, smoothed by 0.1 eV, has peaks of 1.7 at 4.7 eV, 2.3 at 6.0 eV, 1.9 at 7.5 eV and 1.8 at 8.5 eV.", "Spin–orbit coupling, which is left out, narrows the least direct gap by 0.25 eV, and may move the onsets by as much."]}, "run_times": {"this_property": ["HSE06 single point with band energies (67 atoms, 12 k-points, bands at 6 k-points): 38 s on 32 vCPUs (Intel Xeon).", "r²SCAN+rVV10 single point with independent-particle optics (67 atoms, 36 k-points, 261 bands, k·p interpolation between the k-points): 89 s on 16 vCPUs (Intel Xeon).", "r²SCAN+rVV10 single point with independent-particle optics (67 atoms, 36 k-points, 1 k-point for the optics, 101 empty bands): 70 s on 16 vCPUs (Intel Xeon).", "Together these used 63 vCPU-minutes."]}}